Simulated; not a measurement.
{"formula": "SrAl2O4", "space_group": "P2_1", "property": "point defect", "of": {"defect": "interstitial Sr"}, "method": {"name": "HSE06 supercell at one k-point, with the atoms held where r²SCAN left them after a search in PBEsol, and corrected for its size", "program": "VASP 6.6.1, with our DFT code for the band gap and the permittivities, and pydefect 0.10.1 for the correction", "known_error": "This sort of defect wasn't checked systematically, but donors' levels deeper than 0.1 eV were 0.3 eV from measured ones on average, and anion vacancies' 0.5 eV."}, "notes": ["Charges from +2 to 0 were calculated, in a supercell of 56 atoms whose images lie 9.6 Å apart. There, at one mean-value k-point, away from Γ, VASP relaxed six defect structures with PBEsol, and then, with r²SCAN, the best at each charge that the defect held. A relaxation stops, often at its first step in the second functional, once it is predicted to gain under 4 meV more in the first or 8 meV in the second, and that gain is counted. One that runs out of steps may have up to 50 meV left. The size correction (after Kumagai and Oba) uses a static permittivity of 7.1 to 10.6 by axis.", "Only its likeliest places were calculated, so a lower one may have been missed. Only the nearest neighbours are listed, so longer bonds may be left out.", "The remaining notes are on the crystal's structure and ground state.", "The gap in r²SCAN is typically 20 to 30% too narrow, by our tests."], "caution": "Some of these results are doubtful; see the notes after them.", "structure": {"cell": {"a": 5.164, "b": 8.808, "c": 8.445, "beta": 93.5}, "sites": [["Sr", "2a", 0.199, 0, 0.0303], ["Sr", "2a", 0.2516, 0.9929, 0.4898], ["Al", "2a", 0.2, 0.323, 0.32], ["Al", "2a", 0.2222, 0.3247, 0.7082], ["Al", "2a", 0.2713, 0.6547, 0.2], ["Al", "2a", 0.2883, 0.662, 0.8099], ["O", "2a", 0.0623, 0.1985, 0.8287], ["O", "2a", 0.0979, 0.8276, 0.7941], ["O", "2a", 0.1016, 0.5093, 0.7322], ["O", "2a", 0.1181, 0.275, 0.5131], ["O", "2a", 0.3439, 0.5027, 0.3282], ["O", "2a", 0.3541, 0.6064, 0.0082], ["O", "2a", 0.4083, 0.1769, 0.2687], ["O", "2a", 0.4369, 0.8218, 0.2639]], "relaxed_in": "r²SCAN", "starting_structure": "a measured one from the Crystallography Open Database"}, "values": {"host_band_gap_eV": 5.95, "stable_charges": null, "transition_levels": [{"charges": "+2/+1", "above_valence_band_eV": null, "below_conduction_band_eV": null}, {"charges": "+1/0", "above_valence_band_eV": null, "below_conduction_band_eV": null}]}, "ground_state": {"method": "r²SCAN", "program": "our DFT code", "energy_above_hull_meV_per_atom": 0, "magnetic_order": "none"}, "notes_on_the_results": {"notes": ["VASP then ran HSE06 on two of the defect's structures and on the perfect cell, with the atoms held. Those are the states that were stable in r²SCAN or might become so, and the hybrid hasn't tested any other charge. The valence-band top is the perfect cell's highest level, moved by r²SCAN's step from its k-point to the true top, and the gap of 6.0 eV is HSE06's by our DFT code.", "As the Fermi level rises through the gap, the defect's charge seems to go from +2 to +1, then 0. (+2/+1) isn't settled: at a charge of +1, the study in r²SCAN, with self-interaction taken out, traps its electron, and the hybrid binds it less than that study does, and by under 0.6 eV if at all, on a structure from that study. (+1/0) isn't settled: at a charge of +1, the study in r²SCAN, with self-interaction taken out, traps its electron, and the hybrid binds it less than that study does, and by under 0.6 eV if at all, on a structure from that study. It isn't known whether the defect can turn negative.", "Counting from the valence-band top, the study from r²SCAN's energies, in the same gap, has (+2/+1) at 5.43 eV; (+1/0) not settled. That study's energy at a charge of +1 isn't plain r²SCAN's, whose self-interaction tends to spread a carrier. The trapped electron's energy is taken from its orbital, as calculated in the same structure without that carrier. Not all of that study's levels are settled.", "At a charge of +2, it has 8 O at 2.42 to 2.88 Å and 3 Al at 2.82 to 2.94 Å.", "With self-interaction taken out, the study in r²SCAN traps an electron 0.52 eV from the conduction-band bottom, at a charge of +1. Methods can differ by half an eV or more on such a carrier, even on one structure.", "These further numbers aren't settled. A state at a charge of +1 isn't counted, since a carrier is bound less than in r²SCAN with its self-interaction taken out. If it is counted, then by HSE06's own states, at +2 and +1, (+2/+1) lies 0.03 eV below the conduction-band bottom.", "HSE06 often makes so wide a gap too narrow, by a few tenths of an eV or, in the widest, by over 2 eV, so levels may lie further from one edge or both than is given, and one just inside the true gap may be missed."]}, "run_times": {"this_property": ["Our DFT code, r²SCAN single point (28 atoms, 24 k-points): 19 s on 4 vCPUs (AMD EPYC).", "Our DFT code, HSE06 single point with band energies (28 atoms, 16 k-points, bands at 1 k-point): 72 s on 16 vCPUs (AMD EPYC).", "Our DFT code, r²SCAN single point with band energies (28 atoms, 54 k-points, bands at 4 k-points): 8 s on 16 vCPUs (AMD EPYC).", "Our DFT code, r²SCAN DFPT Γ-point phonons, permittivity and Born charges with their ground state (28 atoms, 24 k-points, further k-points of its own for the field's response): 69 s on 16 vCPUs (AMD EPYC).", "pydefect, finite-size charge corrections, 10 runs: 2 to 4 s each on 4 vCPUs, summing to 26 s.", "Its runs, timed or not, include those on the perfect crystal, and the semilocal search for the defect's structures."]}}